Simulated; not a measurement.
{"formula": "Na2PdIrF8", "space_group": "P-1", "property": "Bader charges", "method": {"name": "r²SCAN, with Bader's analysis of the density", "program": "our DFT code", "known_error": "In our tests on over 100 crystals, our DFT code's and VASP's mean charges of an element differed by 0.01 e in the median, and by about 0.3 e at most, in perchlorates, where our DFT code's match a calculation with all the electrons."}, "notes": ["Sites are numbered by element in the order of the structure's list, and are given only where an element's atoms differ by 0.05 e or more.", "A Bader charge is not an oxidation state: in a salt it's usually smaller, and in an alloy it also counts how the atoms share the space.", "Our own script averages the atoms' charges, and gives any maximum of the density on a bond between two like atoms of a non-metal or metalloid to those atoms.", "The values leave out spin–orbit coupling.", "The remaining notes are on the crystal's structure and ground state.", "The magnetic orders were compared without spin–orbit coupling, which is strong on Ir, and can change which is lowest.", "r²SCAN can choose the wrong magnetic order, or give one to a crystal that really has none."], "caution": "The crystal's structure or ground state is in some doubt; see the notes after the results.", "structure": {"cell": {"a": 4.899, "b": 4.912, "c": 6.998, "alpha": 87.27, "beta": 85.86, "gamma": 86.47}, "sites": [["Na", "2i", 0.4825, 0.4729, 0.7564], ["Pd", "1a", 0, 0, 0], ["Ir", "1b", 0, 0, 0.5], ["F", "2i", 0.1585, 0.1317, 0.7313], ["F", "2i", 0.2561, 0.1646, 0.3178], ["F", "2i", 0.2454, 0.6786, 0.5088], ["F", "2i", 0.2745, 0.6965, 0.0026]], "relaxed_in": "r²SCAN", "starting_structure": "a calculated one from the Alexandria database"}, "values": {"mean_charges_e": {"Na": 0.92, "Pd": 1.16, "Ir": 2.18, "F": -0.65}, "charges_of_unlike_sites_e": {"F1": -0.62, "F2": -0.63, "F3": -0.65, "F4": -0.7}, "mean_basin_volumes_Å3": {"Na": 8.3, "Pd": 18.2, "Ir": 12.2, "F": 15.0}}, "ground_state": {"method": "r²SCAN", "program": "our DFT code", "energy_above_hull_meV_per_atom": 36, "magnetic_order": "ferromagnetic", "kind_of_order_is_decided_in_this_method": false}, "notes_on_the_results": {"notes": ["The remaining notes are on the crystal's structure and ground state.", "The magnetic order is undecided, since the lowest states are too close to rank with confidence.", "Without a U, the gap in r²SCAN of a compound with moments on an open d shell can be several times too narrow."]}, "run_times": {"this_property": ["Our DFT code, r²SCAN single point with Bader charges (12 atoms, 240 k-points, spin-polarised): 21 s on 16 vCPUs (AMD EPYC)."]}}